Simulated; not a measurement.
{"formula": "Nb1.5Sb0.5O5", "space_group": "C2/c", "property": "random alloy", "of": {"alloy": "(Nb1-xSbx)2O5", "x": 0.25}, "method": {"name": "r²SCAN on a special quasirandom cell of 112 atoms, at 0 K and without the entropy of mixing; the gap is HSE06's without spin–orbit coupling, self-consistent on one k-point, plus what a dense mesh adds in the end members, and with degenerate band edges averaged", "program": "The DFT code, and icet 4.0 for the arrangement", "known_error": "In our tests on seven alloys with a gap and no moments, whose interaction parameters were between 0 and 0.25 eV, those lay 0.03 eV from measured or fitted values on average, usually above."}, "notes": ["The distances are means over each shared site's 6 nearest atoms.", "The formation energy is relative to bcc Nb, rhombohedral Sb and O₂ molecules."], "structure": {"cell": {"a": 12.839, "b": 4.86, "c": 5.517, "beta": 104.06}, "sites": [[{"Nb": 0.75, "Sb": 0.25}, "8f", 0.1396, 0.2471, 0.2651], ["O", "4e", 0, 0.1003, 0.25], ["O", "8f", 0.1086, 0.4398, 0.9695], ["O", "8f", 0.2043, 0.0734, 0.6263]], "relaxed_in": "r²SCAN", "starting_structure": "one between the relaxed Nb2O5 and Sb2O5, both begun in the structure of Nb2O5, which is a measured one from the Crystallography Open Database"}, "values": {"band_gap_eV": null, "end_members_gaps_in_this_structure_eV": {"Nb2O5": 4.07, "Sb2O5": 2.33}, "mixing_energy_meV_per_atom": -6.9, "interaction_parameter_eV_per_shared_site": -0.129, "formation_energy_eV_per_atom": -2.527, "density_g_per_cm3": 5.57, "volume_Å3_per_atom": 11.93, "volume_above_vegards_law_percent": -0.1, "mean_nearest_neighbour_distances_Å": {"Nb–O": 2.01, "Sb–O": 1.99}}, "ground_state": {"method": "r²SCAN", "program": "dft", "energy_above_hull_meV_per_atom": 7}, "notes_on_the_results": {"notes": ["Its gap in HSE06 has no value. Taken as they stand, this cell's levels give 4.05 eV, but that is 0.4 eV above the line between the end members' gaps, and so small a cell probably lacks the clusters that would narrow it.", "Among measured and predicted phases the hull is of Nb2O5 (C2/c) and NbSbO5 (P-1), and lies 14 meV per atom below the end members in this structure, from which the mixing energy is taken.", "The structure is the supercell's average, in Nb2O5's symmetry, and the atoms lie up to 0.18 Å from its sites. A learned potential took the relaxation's first steps, and DFT finished it."]}, "run_times": {"this_property": ["r²SCAN single point, 2 runs (14 atoms): 7 s (60 k-points, spin-polarised) and 11 s (240 k-points) on 4 vCPUs (AMD EPYC).", "r²SCAN relaxation (14 atoms, 60 k-points, 6 steps): 4 s on 16 vCPUs (AMD EPYC).", "r²SCAN single point with band energies (14 atoms, 60 k-points, bands at 135 k-points): 5 s on 16 vCPUs (AMD EPYC).", "r²SCAN single point with band energies, 2 runs (14 atoms, 60 k-points): 5 s (bands at 27 k-points) and 6 s (bands at 42 k-points) on 4 vCPUs (AMD EPYC).", "The learned potential PET-MAD, first guess at the structure, which DFT may not use (14 atoms): 15 s on 4 vCPUs (Intel Xeon).", "r²SCAN single point, 5 runs (14 atoms): from 9 s (64 k-points) to 17 s (240 k-points) on 4 vCPUs (AMD EPYC), summing to 62 s.", "r²SCAN relaxation, 2 runs: 8 s (14 atoms, 60 k-points, 7 steps) and 68 s (112 atoms, 2×2×2 k-mesh, 6 steps) on 16 vCPUs (AMD EPYC).", "r²SCAN relaxation, 2 runs (14 atoms, 48 k-points): 9 s (2 steps) and 20 s (7 steps) on 4 vCPUs (AMD EPYC).", "r²SCAN single point with band energies, 2 runs: 9 s (14 atoms, 60 k-points, bands at 135 k-points) and 49 s (112 atoms, 1 k-point, bands at 9 k-points) on 16 vCPUs (AMD EPYC).", "r²SCAN single point with band energies, 3 runs (14 atoms): from 6 s (8 k-points, bands at 7 k-points) to 7 s (60 k-points, bands at 15 k-points) on 4 vCPUs (AMD EPYC), summing to 19 s.", "The learned potential PET-MAD, relaxations of the shaken end members, with the choice of their supercell (112 atoms): 57 s on 4 vCPUs (AMD EPYC).", "HSE06 single point with band energies, 4 runs (14 atoms, bands at 7 k-points): from 14 s (36 k-points) to 21 s (8 k-points) on 16 vCPUs (AMD EPYC), summing to 75 s.", "icet and the learned potential PET-MAD, search for a special quasirandom structure, and its relaxation to start DFT from (112 atoms): 1.7 min on 4 vCPUs (AMD EPYC).", "r²SCAN+SOC single point with band energies, 2 runs (14 atoms, 8 k-points, bands at 7 k-points): 14 to 15 s each on 4 vCPUs (AMD EPYC).", "HSE06 single point with unfolded bands (112 atoms, 1 k-point, bands at 7 k-points): 42 min on 16 vCPUs (AMD EPYC).", "Together these used 13 vCPU-hours.", "Its runs, timed or not, include those on its pure end members."]}}